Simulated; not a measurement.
{"material": "amorphous Sc₀.₇Si₀.₃O₁.₆₅ on 4H-SiC", "family": "amorphous insulators on GaN and silicon carbide", "design": {"channel": "4H-SiC", "host": "Sc", "guest": "Si", "share": 0.3, "nitrogen": 0}, "what": "one cell of amorphous Sc₀.₇Si₀.₃O₁.₆₅", "formula": "Sc28O66Si12", "method": "Quenched from the melt with the learned potential PET-MAD, which also gave the vibrations, and relaxed with its cell in r²SCAN (our DFT code). The gap with vibrations is from one snapshot, so its difference from the gap at rest is noisy. A gap is at Γ. It passes over one filled level for every 20 anions, and up to as many empty ones that are spread over fewer than ten atoms. The number of empty levels that are passed over is 0 in r²SCAN, 0 in HSE06, and in dielectric-dependent PBE0 0 at rest and 1 in the snapshot. So those four gaps may not all end on the same level. With no empty level passed over in each, and the same filled ones, the gaps would be 4.39, 5.59, 6.85 and 6.56 eV. Our DFT code is version 0.2.0, and VASP is version 6.6.1, in our patched build r10. PET-MAD gives forces in two ways, as the gradient of its energy and by a quicker direct prediction, which needn't agree with it. This cell was quenched with the gradient, and the glasses in the method's own check against measurements with the direct forces. The optical permittivity is from r²SCAN in VASP.", "check_against_measurements": {"summary": "Barriers for holes were compared with 18 photoemission values from three groups, mostly of simple oxides on GaN. A change of insulator within one group's values was 0.63 eV off, against 1.03 eV for predicting no change, but among the metal oxides alone it was hardly better than predicting no change. Barriers for electrons failed the same check (1.6 eV off, no better than no change), and oxynitrides, the interface's own dipole and the other properties are unchecked.", "properties": {"barrier for holes": {"bar": "missed, with an error in a change of 0.63 eV, where 0.5 was allowed and predicting no change gives 1.03", "least_change_taken_as_resolved": "0.65 eV"}}, "failed": {"barrier for electrons": "an error in a change of 1.63 eV, against a bar of 0.50 and 1.60 for predicting no change"}}, "known_limit": "Against 12 measured cases on GaN and SiC, ten of this method's conduction edges were within about 0.8 eV, as often high as low. MgO's was about 3 eV too low, and that of an oxide of Al and Ti 1.5 eV too high. So a change in the barrier for electrons between insulators was no better than predicting none.", "caveats": ["By our own rule, a cell is partly crystallised if its cations' strongest Bragg peak is over half a perfect crystal's. Glassy ones have 0.15 to 0.4 of it, and some lie between.", "The hybrid's gaps of these glasses can miss those of real films by about 2 eV either way. Silica's is 9.9 eV against a measured 8.9 (Afanas'ev and Stesmans, 2000), and MgO's barriers on GaN are 2.3 eV for holes and 0.1 for electrons, against a measured 1.2 and 2.8 (Supardan and colleagues, 2019)."], "quench_ps": 14.1, "partly_crystallised": false, "density_g_cm3": 3.116, "optical_permittivity_zz": 3.33, "gap_ev": {"r2scan": 4.393, "hse06": 5.588, "dielectric_dependent_pbe0": 6.851, "dielectric_dependent_pbe0_with_vibrations": 6.743}, "cations": {"Sc": {"anions_around": 5.643, "median_bond_angstrom": 2.109}, "Si": {"anions_around": 4.0, "median_bond_angstrom": 1.633}}, "largest_force_left_ev_angstrom": 0.044, "structure_from_learned_potential": {"lattice_angstrom": [[11.217, 0.0, 0.0], [0.0, 11.217, 0.0], [0.0, 0.0, 11.217]], "sites_fractional": [["Sc", 0.8462, 0.066, 0.956], ["O", 0.8773, 0.7312, 0.0906], ["O", 0.924, 0.7291, 0.3406], ["Sc", 0.9701, 0.3921, 0.0086], ["Si", 0.0506, 0.9734, 0.7115], ["O", 0.8602, 0.4916, 0.1211], ["O", 0.6028, 0.4041, 0.9622], ["Si", 0.357, 0.4022, 0.2362], ["O", 0.5967, 0.1187, 0.1971], ["O", 0.7596, 0.7838, 0.629], ["O", 0.2864, 0.8676, 0.2556], ["O", 0.6626, 0.3734, 0.2076], ["O", 0.6816, 0.1646, 0.9575], ["O", 0.8413, 0.9617, 0.3634], ["Si", 0.492, 0.0182, 0.1858], ["Sc", 0.0696, 0.6929, 0.7405], ["Si", 0.353, 0.9185, 0.3746], ["O", 0.7841, 0.5078, 0.3755], ["Sc", 0.4307, 0.6068, 0.7455], ["Sc", 0.5932, 0.2521, 0.3578], ["O", 0.5787, 0.5146, 0.6958], ["Sc", 0.4874, 0.3807, 0.5957], ["Sc", 0.7411, 0.3086, 0.8551], ["Si", 0.4861, 0.357, 0.8834], ["O", 0.988, 0.1361, 0.3397], ["O", 0.5477, 0.2894, 0.7704], ["O", 0.0062, 0.4729, 0.3024], ["Sc", 0.2242, 0.4924, 0.9633], ["O", 0.1753, 0.6105, 0.2956], ["O", 0.5039, 0.7462, 0.6472], ["O", 0.9708, 0.0282, 0.8207], ["O", 0.3516, 0.513, 0.622], ["Sc", 0.0751, 0.1936, 0.8342], ["Sc", 0.5429, 0.1044, 0.8359], ["O", 0.9454, 0.7339, 0.8559], ["Si", 0.8441, 0.7597, 0.9503], ["O", 0.7883, 0.2883, 0.686], ["O", 0.1396, 0.8652, 0.7552], ["O", 0.3963, 0.0593, 0.7363], ["Sc", 0.579, 0.2595, 0.0969], ["Sc", 0.2045, 0.9526, 0.1148], ["O", 0.9109, 0.2329, 0.9129], ["Sc", 0.7063, 0.5444, 0.0445], ["Sc", 0.5981, 0.8172, 0.9833], ["Sc", 0.8396, 0.3792, 0.2648], ["Si", 0.8549, 0.1036, 0.3932], ["O", 0.2903, 0.8626, 0.9733], ["Sc", 0.9363, 0.4214, 0.7167], ["O", 0.0661, 0.298, 0.6924], ["O", 0.9612, 0.28, 0.1553], ["Si", 0.5226, 0.7768, 0.5041], ["Sc", 0.2709, 0.2122, 0.0536], ["Sc", 0.613, 0.5396, 0.3167], ["O", 0.9852, 0.9518, 0.59], ["Sc", 0.9384, 0.5781, 0.4557], ["O", 0.8288, 0.1178, 0.5344], ["O", 0.2831, 0.986, 0.4761], ["O", 0.4664, 0.7096, 0.9132], ["O", 0.7863, 0.8945, 0.9604], ["O", 0.3848, 0.4531, 0.8613], ["O", 0.5638, 0.929, 0.8512], ["O", 0.1436, 0.3231, 0.9478], ["O", 0.6806, 0.0781, 0.7122], ["O", 0.1582, 0.0765, 0.7027], ["O", 0.444, 0.2873, 0.2375], ["O", 0.0713, 0.8476, 0.1579], ["O", 0.6058, 0.6688, 0.4542], ["O", 0.7204, 0.6833, 0.9264], ["O", 0.2011, 0.0867, 0.94], ["Sc", 0.911, 0.8693, 0.2132], ["O", 0.0918, 0.5163, 0.7495], ["O", 0.8491, 0.5248, 0.6048], ["Si", 0.1424, 0.4809, 0.3542], ["Si", 0.0055, 0.1489, 0.1948], ["O", 0.3277, 0.2832, 0.5885], ["O", 0.6075, 0.2154, 0.5372], ["O", 0.3011, 0.3957, 0.1019], ["O", 0.9993, 0.7063, 0.574], ["O", 0.4175, 0.5296, 0.2691], ["O", 0.9213, 0.0497, 0.1242], ["O", 0.7742, 0.2119, 0.3371], ["O", 0.1101, 0.4839, 0.4944], ["O", 0.4406, 0.2401, 0.9615], ["O", 0.2557, 0.6581, 0.8467], ["Sc", 0.6968, 0.6122, 0.6102], ["Sc", 0.2708, 0.9728, 0.8295], ["O", 0.5768, 0.9089, 0.5156], ["O", 0.5473, 0.4079, 0.4326], ["O", 0.373, 0.0647, 0.1146], ["O", 0.404, 0.7826, 0.4165], ["Sc", 0.9981, 0.622, 0.1761], ["O", 0.0745, 0.5387, 0.0413], ["Sc", 0.3262, 0.6837, 0.2469], ["Sc", 0.2013, 0.4155, 0.6339], ["Si", 0.7247, 0.1785, 0.6137], ["Sc", 0.8922, 0.8338, 0.5075], ["O", 0.5405, 0.8975, 0.1264], ["O", 0.4585, 0.0044, 0.3271], ["O", 0.2413, 0.3811, 0.325], ["O", 0.3009, 0.6495, 0.0737], ["Sc", 0.634, 0.8977, 0.6819], ["O", 0.6218, 0.6288, 0.1616], ["O", 0.8488, 0.4478, 0.8767], ["Si", 0.3284, 0.7248, 0.9541], ["Sc", 0.2996, 0.113, 0.596], ["O", 0.1452, 0.1259, 0.1656]]}, "structure_after_r2scan": {"lattice_angstrom": [[11.119, 0.065, -0.008], [0.065, 11.376, -0.29], [-0.008, -0.29, 11.178]], "sites_fractional": [["Sc", 0.846, 0.0679, 0.9526], ["O", 0.8802, 0.717, 0.0923], ["O", 0.9257, 0.7123, 0.3483], ["Sc", 0.9712, 0.3869, 0.0236], ["Si", 0.0486, 0.9708, 0.7029], ["O", 0.8559, 0.4875, 0.1405], ["O", 0.6031, 0.4035, 0.9707], ["Si", 0.3535, 0.4058, 0.2293], ["O", 0.5952, 0.1209, 0.1968], ["O", 0.7589, 0.7708, 0.6016], ["O", 0.2833, 0.8692, 0.2458], ["O", 0.6634, 0.3654, 0.2201], ["O", 0.6824, 0.1635, 0.9554], ["O", 0.843, 0.9625, 0.3489], ["Si", 0.4912, 0.0209, 0.1833], ["Sc", 0.0788, 0.6908, 0.7425], ["Si", 0.3485, 0.9217, 0.3676], ["O", 0.7734, 0.5106, 0.4046], ["Sc", 0.4385, 0.6086, 0.7412], ["Sc", 0.592, 0.25, 0.3557], ["O", 0.5859, 0.5171, 0.6813], ["Sc", 0.4897, 0.3773, 0.5965], ["Sc", 0.741, 0.3068, 0.8607], ["Si", 0.4856, 0.3581, 0.8879], ["O", 0.9923, 0.1354, 0.3429], ["O", 0.552, 0.2905, 0.7731], ["O", 0.0052, 0.4695, 0.3191], ["Sc", 0.2142, 0.4958, 0.9559], ["O", 0.1727, 0.6077, 0.2994], ["O", 0.4893, 0.7519, 0.6443], ["O", 0.9632, 0.0274, 0.8112], ["O", 0.353, 0.5074, 0.6262], ["Sc", 0.0729, 0.1918, 0.8326], ["Sc", 0.5454, 0.1038, 0.8299], ["O", 0.9526, 0.7357, 0.8588], ["Si", 0.8516, 0.7564, 0.956], ["O", 0.7895, 0.2852, 0.6911], ["O", 0.1359, 0.8653, 0.75], ["O", 0.3963, 0.0532, 0.738], ["Sc", 0.5803, 0.2591, 0.097], ["Sc", 0.2053, 0.9621, 0.11], ["O", 0.9101, 0.2314, 0.9195], ["Sc", 0.7185, 0.55, 0.0397], ["Sc", 0.6002, 0.8221, 0.9754], ["Sc", 0.8373, 0.3796, 0.2818], ["Si", 0.8576, 0.1018, 0.3903], ["O", 0.2906, 0.8652, 0.9685], ["Sc", 0.9393, 0.4229, 0.7329], ["O", 0.066, 0.2977, 0.6959], ["O", 0.9633, 0.2855, 0.1702], ["Si", 0.5093, 0.7743, 0.5013], ["Sc", 0.2711, 0.2166, 0.0521], ["Sc", 0.6029, 0.5329, 0.3116], ["O", 0.9873, 0.9506, 0.5777], ["Sc", 0.9489, 0.5769, 0.4745], ["O", 0.83, 0.1142, 0.5321], ["O", 0.2761, 0.9911, 0.4705], ["O", 0.4685, 0.7126, 0.9121], ["O", 0.8055, 0.8934, 0.992], ["O", 0.3866, 0.455, 0.8618], ["O", 0.5848, 0.9313, 0.8462], ["O", 0.1404, 0.3211, 0.9472], ["O", 0.6786, 0.0767, 0.7023], ["O", 0.1568, 0.0721, 0.7016], ["O", 0.4406, 0.2911, 0.2254], ["O", 0.0626, 0.8736, 0.1488], ["O", 0.5844, 0.6626, 0.4456], ["O", 0.7243, 0.69, 0.9242], ["O", 0.1983, 0.0874, 0.9385], ["Sc", 0.8979, 0.8888, 0.1812], ["O", 0.0989, 0.5128, 0.7698], ["O", 0.8644, 0.5255, 0.6218], ["Si", 0.1458, 0.483, 0.3612], ["Si", 0.0081, 0.1551, 0.1998], ["O", 0.3293, 0.2785, 0.5989], ["O", 0.6091, 0.2186, 0.5359], ["O", 0.2946, 0.4003, 0.0965], ["O", 0.0088, 0.7104, 0.5789], ["O", 0.4134, 0.5325, 0.2638], ["O", 0.9181, 0.0653, 0.1216], ["O", 0.7772, 0.2112, 0.3408], ["O", 0.1225, 0.4902, 0.5041], ["O", 0.4403, 0.2421, 0.9592], ["O", 0.2577, 0.663, 0.8386], ["Sc", 0.7025, 0.593, 0.5761], ["Sc", 0.2685, 0.9697, 0.826], ["O", 0.5694, 0.9026, 0.5117], ["O", 0.538, 0.404, 0.4306], ["O", 0.3741, 0.0669, 0.11], ["O", 0.3924, 0.7874, 0.4102], ["Sc", 0.9864, 0.6147, 0.1956], ["O", 0.0716, 0.5328, 0.0532], ["Sc", 0.3186, 0.6847, 0.244], ["Sc", 0.2047, 0.4111, 0.6419], ["Si", 0.7251, 0.1776, 0.6126], ["Sc", 0.8975, 0.8282, 0.4921], ["O", 0.5435, 0.9002, 0.1226], ["O", 0.4546, 0.0063, 0.3238], ["O", 0.2436, 0.3833, 0.3239], ["O", 0.2963, 0.6551, 0.0672], ["Sc", 0.6414, 0.891, 0.6701], ["O", 0.6234, 0.6176, 0.1628], ["O", 0.8459, 0.4464, 0.8952], ["Si", 0.328, 0.7276, 0.9509], ["Sc", 0.3004, 0.1111, 0.5997], ["O", 0.148, 0.1343, 0.1658]]}, "run_times": ["r²SCAN and HSE06 on the channel's crystal in our DFT code (8 atoms): 8 s on 16 vCPUs (Intel Xeon).", "melt and quench of the insulator on the channel with PET-MAD, 10 runs (286 atoms): 1,022 to 4,413 s each on 16 vCPUs (AMD EPYC, Intel Xeon).", "r²SCAN relaxation of the stack in our DFT code, 10 runs (382 atoms): 162 to 397 s each on 16 vCPUs (AMD EPYC, Intel Xeon).", "melt, quench and vibrations of the glass with PET-MAD, on its energy's gradient, 6 runs (106 atoms): 4,862 to 5,026 s each on 4 vCPUs (AMD EPYC).", "r²SCAN relaxation of the glass in our DFT code, 6 runs (106 atoms): 108 to 220 s each on 16 vCPUs (AMD EPYC, Intel Xeon).", "levels of the glass in our DFT code, once with HSE06 and twice with dielectric-dependent PBE0, 6 runs (106 atoms): 182 to 493 s each on 16 vCPUs (AMD EPYC, Intel Xeon)."]}